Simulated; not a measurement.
{"formula": "Sc2Co12B7", "space_group": "P-6", "property": "orbital make-up of the electronic states", "method": {"name": "r²SCAN, with Löwdin's projections of the states", "program": "our DFT code", "known_error": "In our tests on 61 crystals, our DFT code and VASP agreed within 0.05 eV on a centre and 1 point on a share nine times in ten, but another choice of orbitals often changes a share by 10 to 60% of itself, and typically moves a centre by 0.1 eV, or by 0.3 for an early metal's d and 0.7 for a metal's p."}, "notes": ["Our DFT code projects the states on free atoms' orbitals, made orthogonal by Löwdin's method, and our own script averages over energy, so counts and shares are approximate.", "A shell's centre is the mean energy of the middle 80% of its filled states, over all its element's atoms, and its marks are the means around their 10% and 90% points. Its count includes its share of the bonds, so a formally empty shell has one too.", "Energies are from the Fermi level, and states are counted down to −12 eV, or −17 for Sc 3d and B 2p. A shell may have gaps between its marks, so its centre is a mean and needn't be a level. Weight in a distant band can pull a mark far out, and the centre too.", "Densities of states are of both spins, and are converged to about 5%, except beside narrow peaks and in dips. Those at the Fermi level are averaged over about 0.1 eV, so beside a steep edge they take in its tail.", "The rest of the states lies in shells that aren't named, such as most elements' outer s, or in no orbital, as between the atoms. Most metals' empty p shells aren't projected on, so their neighbours' counts and shares take in part of that weight.", "The d shell of Sc is wide enough to take in part of the neighbours' states, so its weight in the filled states and at the Fermi level can be too high.", "The remaining notes are on the crystal's structure and ground state.", "r²SCAN puts the magnetic metals Cr, Fe and Co too low in energy beside many of their compounds, so one that has been made can seem unstable, most of all where that element is among its competing phases.", "r²SCAN can give a metal moments that are too large, or that the real one lacks, and can choose the wrong order."], "caution": "The crystal's structure or ground state is in some doubt; see the notes after the results.", "structure": {"cell": {"a": 8.257, "c": 3.33}, "sites": [["Sc", "1a", 0, 0, 0], ["Sc", "1d", "1/3", "2/3", 0.5], ["Co", "3j", 0.0933, 0.3912, 0], ["Co", "3j", 0.3913, 0.217, 0], ["Co", "3k", 0.0576, 0.7696, 0.5], ["Co", "3k", 0.5478, 0.1213, 0.5], ["B", "1e", "2/3", "1/3", 0], ["B", "3j", 0.0789, 0.6319, 0], ["B", "3k", 0.2699, 0.0489, 0.5]], "relaxed_in": "r²SCAN", "starting_structure": "a calculated one from the Alexandria database"}, "values": {"filled_shells": {"Sc 3d": {"electrons_per_atom": 1.9, "centre_eV": -2.72, "lower_mark_eV": -7.1, "upper_mark_eV": -0.5}, "Co 3d": {"electrons_per_atom": 7.8, "centre_eV": -2.09, "lower_mark_eV": -4.6, "upper_mark_eV": -0.5}, "B 2p": {"electrons_per_atom": 2.7, "centre_eV": -4.06, "lower_mark_eV": -6.3, "upper_mark_eV": -1.5}}, "states_at_the_fermi_level_per_eV_per_atom": 0.7, "mean_states_per_eV_per_atom_in_ranges_from_the_fermi_level": {"−1.5 to 0 eV": 1.33, "−0.3 to 0 eV": 0.94, "0 to 0.3 eV": 0.51, "0 to 1.5 eV": 0.57}, "shares_at_the_fermi_level_percent": {"Co 3d": 81, "B 2p": 8, "Sc 3d": 5, "the rest": 6}, "states_at_the_fermi_level_per_eV_per_atom_of_its_element": {"Sc 3d": 0.38, "Co 3d": 0.99, "B 2p": 0.17}}, "ground_state": {"method": "r²SCAN", "program": "our DFT code", "energy_above_hull_meV_per_atom": 84, "magnetic_order": "antiferromagnetic", "kind_of_order_is_decided_in_this_method": false}, "notes_on_the_results": {"notes": ["Within 1.5 eV of the Fermi level the density of states, per eV and atom and averaged over about 0.1 eV, is highest (1.63) at −1.00 eV. Within 1.5 eV of the Fermi level it is lowest (0.40) at +0.40 eV.", "The remaining notes are on the crystal's structure and ground state.", "The magnetic order is undecided, since the lowest states are too close to rank with confidence."]}, "run_times": {"this_property": ["Our DFT code, r²SCAN single point with density of states (42 atoms, 165 k-points, 800-point k-mesh for the density of states, spin-polarised): 21 min on 16 vCPUs (Intel Xeon)."]}}